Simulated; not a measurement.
{"formula": "Nb3Sn", "space_group": "Pm-3n", "property": "sound speeds, the Debye temperature, and rough estimates of the thermal conductivity", "method": {"name": "Christoffel's equation for sound, starting from the crystal as relaxed in r²SCAN", "program": "dft", "in_general": "The elastic constants, from strained cells in the ground state's own method, give the speeds and the Debye temperature. Cahill's model gives the conductivity of a glass, and Slack's formula a rough one for the crystal, with no scattering calculated and the anharmonicity guessed from Poisson's ratio. In our test on 51 measured crystals, with r²SCAN's elastic constants, Slack's was typically off by a factor of 2.6, either way. The ground state's own program gives the stresses. Our own scripts fit the elastic constants to them, and apply the published formulas."}, "structure": {"cell": {"a": 5.304}, "sites": [["Nb", "6c", 0.25, 0, 0.5], ["Sn", "2a", 0, 0, 0]], "relaxed_in": "r²SCAN", "starting_structure": "a measured one from the Crystallography Open Database"}, "values": {"longitudinal_sound_speed_of_a_polycrystal_in_km/s": null, "shear_sound_speed_of_a_polycrystal_in_km/s": null, "Debye_mean_of_the_sound_speeds_in_km/s": null, "highest_sound_speed_in_any_direction_in_km/s": null, "lowest_sound_speed_in_any_direction_in_km/s": null, "acoustic_impedance_of_a_polycrystal_in_MRayl": null, "Debye_temperature_from_the_elastic_constants_in_K": null, "least_lattice_thermal_conductivity_at_300_K_by_Cahill's_model_in_W/(m_K)": null, "lattice_thermal_conductivity_at_300_K_by_Slack's_formula_in_W/(m_K)": null}, "notes_on_the_results": {"notes": ["Sound, from the elastic constants by the DFT code's r²SCAN: not settled. A strained cell lies 1.4 meV per atom lower than it would if its stress were linear in the strain, so the stresses give no reliable elastic constants. That can happen where a strain lets an open shell's orbitals or spins settle into another state, or where the crystal is near an instability."]}, "run_times": {"this_calculation": ["r²SCAN relaxation in a fixed cell for the elastic constants, 5 runs (8 atoms, 13×13×13 k-mesh, spin-polarised): from 14 s (1 step) to 5.3 min (6 steps) on 16 vCPUs, summing to 18 min."]}}